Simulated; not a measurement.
{"formula": "PdAg2S", "space_group": "Cmcm", "property": "Seebeck coefficient against doping and temperature", "of": {"carriers": "holes"}, "method": {"name": "Boltzmann equation at a constant relaxation time, on HSE06's bands with spin–orbit coupling, as our own script fitted them to its levels and r²SCAN's", "program": "The DFT code and BoltzTraP2 26.3.1", "known_error": "In our tests on five undoped semimetals at 300 K, it had the wrong sign in two, and missed the measured coefficients by 8 to 79 μV/K, while it gave another, Fe₂VAl, a false gap of about 1 eV. In later tests with the DFT code on ScAs and WSi₂, whose bands overlap by over 1 eV, it had the right signs, and missed their small coefficients by up to 7 μV/K. Our only test on a doped crystal whose bands overlap by over 0.1 eV in r²SCAN was Cu₃SbSe₄, which is really a semiconductor, and there it missed measured coefficients by up to 370 μV/K."}, "notes": ["BoltzTraP2 interpolated the bands from 771 k-points that symmetry leaves distinct, and misses further points near the edges by about 2 meV.", "Each mass is that of one parabolic band with as many holes and the same conductivity or Seebeck coefficient. Those are of the holes alone, and count the undoped crystal's own among them.", "The values without an axis are for grains of all orientations side by side.", "While one sign of carrier conducts, the coefficient depends on how the relaxation time changes with energy, and not on its length. The second set of values has scattering in proportion to the density of states, which in doped crystals missed measurements by more, nearly always falling short, and sometimes had the wrong sign. Among undoped semimetals it had the measured sign in CoSi, NbP, NbAs, TaAs and ScAs, but on r²SCAN's bands not in Fe₂VAl.", "Doping only moves the Fermi level in the static crystal's bands, which is crude at 10²¹ per cm³. Phonon drag and polarons are left out, and whether the crystal can be so doped or so heated isn't calculated.", "The remaining notes are on the crystal's structure and ground state.", "r²SCAN puts Cu's and Ag's filled d levels too high, so such a compound's gap is typically 0.6 to 1.1 eV too narrow, and can close."], "caution": "Some of these results are doubtful; see the notes after them.", "values": {"net_doping_per_cm3": [1e+18, 1e+19, 1e+20, 1e+21], "seebeck_coefficient_microvolt_per_K": {"300 K": [2, 2, 2, 7], "600 K": [2, 2, 3, 12], "900 K": [0, 1, 2, 17]}, "seebeck_coefficient_with_scattering_by_density_of_states_microvolt_per_K": {"300 K": [8, 8, 9, 8], "600 K": [12, 12, 15, 14], "900 K": [13, 13, 16, 16]}, "seebeck_coefficient_by_axis_microvolt_per_K": {"a": {"300 K": [-9, -9, -9, -21], "600 K": [-16, -16, -17, -33], "900 K": [-23, -23, -25, -24]}, "b": {"300 K": [2, 2, 3, 11], "600 K": [0, 0, 3, 20], "900 K": [-4, -4, 1, 27]}, "c": {"300 K": [4, 4, 3, 7], "600 K": [5, 6, 6, 13], "900 K": [5, 5, 7, 17]}}, "conductivity_over_relaxation_time_1e18_per_ohm_m_s": {"300 K": [84, 84, 84, 95], "600 K": [85, 85, 85, 96], "900 K": [87, 87, 87, 97]}, "conductivity_over_relaxation_time_by_axis_1e18_per_ohm_m_s": {"a": {"300 K": [26, 26, 25, 16], "600 K": [25, 25, 25, 16], "900 K": [25, 25, 24, 17]}, "b": {"300 K": [50, 50, 51, 66], "600 K": [52, 52, 53, 67], "900 K": [56, 56, 56, 68]}, "c": {"300 K": [180, 180, 180, 200], "600 K": [180, 180, 180, 200], "900 K": [180, 180, 180, 210]}}, "undoped_seebeck_coefficient_microvolt_per_K": {"300 K": 2, "600 K": 2, "900 K": 0}, "undoped_seebeck_coefficient_with_scattering_by_density_of_states_microvolt_per_K": {"300 K": 8, "600 K": 12, "900 K": 13}, "undoped_seebeck_coefficient_by_axis_microvolt_per_K": {"a": {"300 K": -9, "600 K": -16, "900 K": -23}, "b": {"300 K": 2, "600 K": 0, "900 K": -4}, "c": {"300 K": 4, "600 K": 5, "900 K": 5}}, "undoped_conductivity_over_relaxation_time_1e18_per_ohm_m_s": {"300 K": 84, "600 K": 85, "900 K": 87}, "undoped_conductivity_over_relaxation_time_by_axis_1e18_per_ohm_m_s": {"a": {"300 K": 26, "600 K": 25, "900 K": 25}, "b": {"300 K": 50, "600 K": 52, "900 K": 56}, "c": {"300 K": 180, "600 K": 180, "900 K": 180}}, "undoped_carriers_of_each_sign_per_cm3": {"300 K": 3.8e+20, "600 K": 4e+20, "900 K": 4.3e+20}, "fermi_level_below_the_valence_band_top_eV": {"300 K": [0.26, 0.27, 0.29, 0.52], "600 K": [0.27, 0.27, 0.29, 0.52], "900 K": [0.27, 0.27, 0.29, 0.52]}, "conductivity_mass_in_electron_masses": {"300 K": [0.25, 0.25, 0.26, 0.34], "600 K": [0.26, 0.26, 0.27, 0.34], "900 K": [0.28, 0.28, 0.28, 0.35]}, "seebeck_mass_in_electron_masses": {"300 K": [0.63, 0.63, 0.6, 0.42], "600 K": [0.61, 0.61, 0.59, 0.43], "900 K": [0.58, 0.58, 0.57, 0.46]}, "highest_power_factor_over_relaxation_time_1e10_W_per_m_K2_s": {"300 K": 0.4, "600 K": 1.4, "900 K": 2.9}, "doping_at_that_power_factor_per_cm3": {"300 K": 1e+21, "600 K": 1e+21, "900 K": 1e+21}, "seebeck_coefficient_at_that_power_factor_microvolt_per_K": {"300 K": 7, "600 K": 12, "900 K": 17}, "overlap_of_these_bands_eV": 0.71}, "structure": {"cell": {"a": 8.034, "b": 5.817, "c": 5.949}, "sites": [["Pd", "4a", 0, 0, 0], ["Ag", "8g", 0.1917, 0.3285, 0.25], ["S", "4c", 0, 0.6951, 0.25]], "relaxed_in": "r²SCAN", "starting_structure": "a calculated one from the Open Quantum Materials Database"}, "ground_state": {"method": "r²SCAN", "program": "dft", "energy_above_hull_meV_per_atom": 38, "magnetic_order": "none"}, "notes_on_the_results": {"notes": ["The bands are r²SCAN's, corrected by a fit to HSE06's own levels at 54 k-points. Near the edges the fit misses a point that is left out of it by about 19 meV, on average.", "The bands have an overlap of 0.71 eV, against an overlap of 0.60 eV in r²SCAN with spin–orbit coupling. A narrow gap or an overlap can change much with the method, and these results with it. HSE06 was made self-consistent on a thin k-mesh, which can widen a narrow gap by about 0.05 eV.", "Within 0.3 eV of their top, the valence bands have maxima at a point near k = (0, 0.62, 0) (2 valleys). Here k is in the reciprocal axes of the conventional cell. Valleys with a barrier of under 15 meV between them count as one.", "If the real crystal has a gap, even HSE06 may leave it too narrow or closed, since the structure was relaxed without one, which can move the bonds that set it.", "The undoped crystal's own electrons and holes change the coefficient by 10 μV/K or more up to 10²⁰ per cm³ at 300 K, up to 10²¹ at 600 K and up to 10²¹ at 900 K, and the second set's often at heavier doping and lower temperature too. Those values hang on the overlap, and on giving electrons and holes the same relaxation time.", "The undoped values hang on the overlap, and the coefficient above all on the assumption that electrons and holes have the same relaxation time.", "The highest power factor is sought among the dopings of 10¹⁷ to 10²¹ per cm³ that give the coefficient the carriers' own sign, and leave the Fermi level within 0.5 eV of the overlap. At 300, 600 and 900 K it is still rising at one of those limits. At 300, 600 and 900 K its coefficient is under 100 μV/K in size, so the carriers' own conduction of heat would leave a poor thermoelectric."]}, "run_times": {"this_property": ["r²SCAN+SOC single point with band energies, 14 runs (8 atoms, 392 k-points): from 17 s (bands at 4 k-points) to 42 s (bands at 85 k-points) on 16 vCPUs (AMD EPYC), summing to 6.4 min.", "Gaussian-process model of a hybrid's correction to the bands, 4 runs: 2 s each on 4 vCPUs (AMD EPYC), summing to 8 s.", "HSE06+SOC single point with band energies, 3 runs (8 atoms, 36 k-points, light settings): from 5.1 min (bands at 12 k-points) to 7.0 min (bands at 18 k-points) on 16 vCPUs (AMD EPYC), summing to 18 min.", "BoltzTraP2, band interpolation and Boltzmann transport (8 atoms, 6 bands, 771 irreducible k-points): 34 s on 4 vCPUs (AMD EPYC).", "BoltzTraP2, band interpolation and search for valleys (8 atoms, 6 bands, 771 irreducible k-points): 28 s on 4 vCPUs (AMD EPYC).", "Together these used 6.5 vCPU-hours."]}}